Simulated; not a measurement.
{"formula": "ScFeNiGe2", "space_group": "I-4m2", "property": "Bader charges", "method": {"name": "r²SCAN, with Bader's analysis of the density", "program": "our DFT code", "known_error": "In our tests on over 100 crystals, our DFT code's and VASP's mean charges of an element differed by 0.01 e in the median, and by about 0.3 e at most, in perchlorates, where our DFT code's match a calculation with all the electrons."}, "notes": ["A Bader charge is not an oxidation state: in a salt it's usually smaller, and in an alloy it also counts how the atoms share the space.", "Our own script averages the atoms' charges, and gives any maximum of the density on a bond between two like atoms of a non-metal or metalloid to those atoms.", "Electrons between the atoms, as in an electride, count as an atom's unless the density has a maximum there.", "The remaining notes are on the crystal's structure and ground state.", "r²SCAN puts the magnetic metals Cr, Fe and Co too low in energy beside many of their compounds, so one that has been made can seem unstable, most of all where that element is among its competing phases.", "r²SCAN can give a metal moments that are too large, or that the real one lacks, and can choose the wrong order."], "caution": "The crystal's structure or ground state is in some doubt; see the notes after the results.", "structure": {"cell": {"a": 3.87, "c": 10.201}, "sites": [["Sc", "2a", 0, 0, 0], ["Fe", "2c", 0, 0.5, 0.25], ["Ni", "2d", 0, 0.5, 0.75], ["Ge", "4e", 0, 0, 0.3816]], "relaxed_in": "r²SCAN", "starting_structure": "a calculated one from the Alexandria database"}, "values": {"mean_charges_e": {"Sc": 1.6, "Fe": 0.2, "Ni": -0.35, "Ge": -0.73}, "mean_basin_volumes_Å3": {"Sc": 11.8, "Fe": 12.8, "Ni": 13.9, "Ge": 19.0}}, "ground_state": {"method": "r²SCAN", "program": "our DFT code", "energy_above_hull_meV_per_atom": 93, "magnetic_order": "antiferromagnetic"}, "notes_on_the_results": {"notes": ["The remaining notes are on the crystal's structure and ground state.", "In its magnetic order, a distortion strains the crystal by up to 0.3%, which is averaged out in the structure that is given."]}, "run_times": {"this_property": ["Our DFT code, r²SCAN single point with Bader charges (10 atoms, 640 k-points, spin-polarised): 90 s on 16 vCPUs (Intel Xeon)."]}}